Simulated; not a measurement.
{"formula": "Na7Ba14CaN6", "space_group": "R-3c", "property": "orbital make-up of the electronic states", "method": {"name": "r²SCAN+rVV10, with Löwdin's projections of the states", "program": "our DFT code", "known_error": "In our tests on 61 crystals, our DFT code and VASP agreed within 0.05 eV on a centre and 1 point on a share nine times in ten, but another choice of orbitals often changes a share by 10 to 60% of itself, and typically moves a centre by 0.1 eV, or by 0.3 for an early metal's d and 0.7 for a metal's p."}, "notes": ["Our DFT code projects the states on free atoms' orbitals, made orthogonal by Löwdin's method, and our own script averages over energy, so counts and shares are approximate."], "caution": "The crystal's structure or ground state is in some doubt; see the notes after the results.", "structure": {"cell": {"a": 11.316, "c": 62.973}, "sites": [["Na", "12c", 0, 0, 0.1658], ["Na", "12c", 0, 0, 0.2224], ["Na", "18e", 0.2908, 0, 0.25], ["Ba", "12c", 0, 0, 0.0524], ["Ba", "36f", 0.0119, 0.2782, 0.1205], ["Ba", "36f", 0.0409, 0.4218, 0.6494], ["Ca", "6b", 0, 0, 0], ["N", "36f", 0.0343, 0.1978, 0.0234]], "relaxed_in": "r²SCAN+rVV10", "starting_structure": "a calculated one from the Materials Project"}, "values": {"filled_shells": null, "shares_at_the_fermi_level_percent": null}, "ground_state": {"method": "r²SCAN+rVV10", "program": "our DFT code", "energy_above_hull_meV_per_atom": 0, "magnetic_order": "ferromagnetic", "kind_of_order_is_decided_in_this_method": false}, "notes_on_the_results": {"notes": ["A run for this analysis departs from the ground state's: a moment differs by 0.39 μB. So one of the two isn't converged, or they are in different states. For that reason its figures, which follow, don't count as the crystal's values. Filled states per atom, of the shells that this analysis covers, with their centre, and in brackets their mean energies around the 10% and the 90% mark: Ba 5p, 6.0 electrons at −14.04 eV (−14.89 to −13.02); N 2p, 4.7 electrons at −2.00 eV (−2.37 to −1.54). Energies are from the Fermi level, and states are counted down to −12 eV, or −17 for Ba 5p. A shell may have gaps between its marks, and a little weight in a distant band can pull either one far out.", "A run for this analysis departs from the ground state's: a moment differs by 0.39 μB. So one of the two isn't converged, or they are in different states. For that reason its figures, which follow, don't count as the crystal's values. States at the Fermi level, per eV and per atom of each element: Ba 5d 0.373, Ca 3d 0.015 and N 2p 0.092. So the states there are 47% Ba 5d, 5% N 2p and 47% in other orbitals. The d shell of Ba is wide enough to take in part of its neighbours' states, so its share can be too high. All the states, of both spins, per eV and atom: 0.393 at the Fermi level. Below it they average 0.442 over 0.3 eV and 0.393 over 1.5 eV, and above it 0.568 and 0.843. Within 1.5 eV of the Fermi level, and averaged over about 0.1 eV, that density is highest (1.15) at +1.20 eV. It is lowest (0.14) at −0.80 eV.", "The remaining notes are on the crystal's structure and ground state.", "The magnetic order is undecided, since no order with opposed spins was tried. DFT often gives a metal weak moments that the real one lacks, so this one's may not be real."]}, "run_times": {"this_property": ["Our DFT code, r²SCAN+rVV10 single point with density of states, 2 runs (56 atoms, 4×4×4 k-mesh, 7×7×7 k-mesh for the density of states, spin-polarised): 75 to 80 min each on 16 vCPUs (Intel Xeon).", "Our DFT code, r²SCAN+rVV10 single point with density of states, 2 runs (56 atoms, 6×6×6 k-mesh, 7×7×7 k-mesh for the density of states, spin-polarised): 37 to 46 min each on 32 vCPUs (AMD EPYC).", "Together these used 85 vCPU-hours.", "Of these, the runs added for the analysis of the shells (methods run: r²SCAN+rVV10) used 41 vCPU-hours.", "Of these, the runs added for the analysis of the Fermi level (methods run: r²SCAN+rVV10) used 44 vCPU-hours.", "A calculation may also rest on runs that weren't added for it."]}}